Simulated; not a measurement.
{"formula": "ZnMnSe2", "space_group": "P3m1", "property": "effective masses", "method": {"name": "r²SCAN without spin–orbit coupling or phonons, as the bare bands' conductivity masses, averaged over each edge's carriers at 300 K", "program": "The DFT code and BoltzTraP2 26.3.1", "known_error": "We have no test on magnets, whose masses depend strongly on the functional."}, "notes": ["A carrier's mass is the harmonic mean over directions.", "The distance to the next band is the least at one k-point, among the states within 0.1 eV of the edge.", "The masses are averaged over magnetic domains.", "The moments are held in their order, which a real crystal may have lost at 300 K. Another order, even of nearly the same energy, can halve or double a heavy mass.", "The magnetic cell is 4 times as large as the crystal's primitive cell. That folds the bands, so the next band can be the same one, brought from another wavevector.", "The remaining notes are on the crystal's structure and ground state.", "r²SCAN can choose the wrong magnetic order, or give one to a crystal that really has none."], "caution": "Some of these results are doubtful; see the notes after them.", "values": {"electron_mass_mₑ": 0.21, "electron_masses_by_direction_mₑ": {"in the ab plane": 0.18, "along c": 0.31}, "electron_density_of_states_mass_mₑ": 0.21, "effective_density_of_conduction_states_at_300_K_per_cm3": 2.4e+18, "distance_to_the_next_conduction_band_of_its_spin_eV": 0.45, "hole_mass_mₑ": 2.5, "hole_masses_by_direction_mₑ": {"in the ab plane": 3.2, "along c": 1.7}, "hole_density_of_states_mass_mₑ": 3.7, "effective_density_of_valence_states_at_300_K_per_cm3": 1.8e+20, "distance_to_the_next_valence_band_of_its_spin_eV": 0.06}, "structure": {"cell": {"a": 4.05, "c": 6.728}, "sites": [["Zn", "1a", 0, 0, 0], ["Mn", "1b", "1/3", "2/3", 0.4983], ["Se", "1a", 0, 0, 0.6341], ["Se", "1b", "1/3", "2/3", 0.1205]], "relaxed_in": "r²SCAN", "starting_structure": "a calculated one from the Alexandria database"}, "ground_state": {"method": "r²SCAN", "program": "dft", "energy_above_hull_meV_per_atom": 15, "magnetic_order": "antiferromagnetic"}, "notes_on_the_results": {"notes": ["HSE06 puts a band edge in another valley, so the masses may differ from these.", "The remaining notes are on the crystal's structure and ground state.", "A non-collinear magnetic order, of which none was calculated, is likely to be lower.", "In its magnetic order, a distortion shifts atoms by up to 0.02 Å, which is averaged out in the structure that is given.", "Without a U, the gap in r²SCAN of a compound with moments on an open d shell can be several times too narrow."]}, "run_times": {"this_property": ["r²SCAN single point with band energies, 6 runs (16 atoms, 144 k-points, spin-polarised): from 48 s (bands at 48 k-points) to 2.6 min (bands at 320 k-points) on 16 vCPUs (AMD EPYC), summing to 11 min.", "BoltzTraP2, band interpolation and Boltzmann transport (16 atoms, 8 bands, 590 irreducible k-points): 29 s on 4 vCPUs (Intel Xeon).", "Together these used 2.8 vCPU-hours."]}}